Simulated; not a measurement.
{"formula": "YPd2Ge2", "space_group": "P4/nmm", "property": "Bader charges", "method": {"name": "r²SCAN, with Bader's analysis of the density", "program": "our DFT code", "known_error": "In our tests on over 100 crystals, our DFT code's and VASP's mean charges of an element differed by 0.01 e in the median, and by about 0.3 e at most, in perchlorates, where our DFT code's match a calculation with all the electrons."}, "notes": ["Sites are numbered by element in the order of the structure's list, and are given only where an element's atoms differ by 0.05 e or more.", "A Bader charge is not an oxidation state: in a salt it's usually smaller, and in an alloy it also counts how the atoms share the space.", "Our own script averages the atoms' charges, and gives any maximum of the density on a bond between two like atoms of a non-metal or metalloid to those atoms.", "Electrons between the atoms, as in an electride, count as an atom's unless the density has a maximum there."], "values": {"mean_charges_e": {"Y": 1.79, "Pd": -0.83, "Ge": -0.07}, "charges_of_unlike_sites_e": {"Pd1": -0.65, "Pd2": -1.0, "Ge1": 0.01, "Ge2": -0.14}, "mean_basin_volumes_Å3": {"Y": 16.1, "Pd": 20.2, "Ge": 17.5}}, "structure": {"origin_choice": 2, "cell": {"a": 4.223, "c": 10.267}, "sites": [["Y", "2c", 0.25, 0.25, 0.2486], ["Pd", "2a", 0.75, 0.25, 0], ["Pd", "2c", 0.25, 0.25, 0.6315], ["Ge", "2b", 0.75, 0.25, 0.5], ["Ge", "2c", 0.25, 0.25, 0.8672]], "relaxed_in": "r²SCAN", "starting_structure": "a calculated one from the Alexandria database"}, "ground_state": {"method": "r²SCAN", "program": "our DFT code", "energy_above_hull_meV_per_atom": 36, "magnetic_order": "none"}, "notes_on_the_results": {"notes": ["The remaining notes are on the crystal's structure and ground state.", "The crystal lies 36 meV per atom above another structure of this formula, one built by analogy with a form of TbPd₂Ge₂, in space group I4/mmm."]}, "run_times": {"this_property": ["Our DFT code, r²SCAN single point with Bader charges (10 atoms, 486 k-points): 29 s on 4 vCPUs (AMD EPYC)."]}}